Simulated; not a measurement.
{"material": "amorphous Ta₀.₉Zr₀.₁O₁.₄₉N₀.₆₄ on GaN", "family": "amorphous insulators on GaN and silicon carbide", "design": {"channel": "GaN", "host": "Ta", "guest": "Zr", "share": 0.1, "nitrogen": 0.3}, "what": "one cell of amorphous Ta₀.₉Zr₀.₁O₁.₄₉N₀.₆₄", "formula": "Ta28Zr3N20O46", "method": "Quenched from the melt with the learned potential PET-MAD, which also gave the vibrations, and relaxed with its cell in r²SCAN (our DFT code). The gap with vibrations is from one snapshot, so its difference from the gap at rest is noisy. A gap is at Γ. It passes over one filled level for every 20 anions, and up to as many empty ones that are spread over fewer than ten atoms. The optical permittivity is from r²SCAN in VASP.", "check_against_measurements": {"summary": "Barriers for holes were compared with 18 photoemission values from three groups, mostly of simple oxides on GaN. A change of insulator within one group's values was 0.63 eV off, against 1.03 eV for predicting no change, but among the metal oxides alone it was hardly better than predicting no change. Barriers for electrons failed the same check (1.6 eV off, no better than no change), and oxynitrides, the interface's own dipole and the other properties are unchecked.", "properties": {"barrier for holes": {"bar": "missed, with an error in a change of 0.63 eV, where 0.5 was allowed and predicting no change gives 1.03", "least_change_taken_as_resolved": "0.65 eV"}}, "failed": {"barrier for electrons": "an error in a change of 1.63 eV, against a bar of 0.50 and 1.60 for predicting no change"}}, "known_limit": "Against 12 measured cases on GaN and SiC, ten of this method's conduction edges were within about 0.8 eV, as often high as low. MgO's was about 3 eV too low, and that of an oxide of Al and Ti 1.5 eV too high. So a change in the barrier for electrons between insulators was no better than predicting none.", "caveats": ["By our own rule, a cell is partly crystallised if its cations' strongest Bragg peak is over half a perfect crystal's. Glassy ones have 0.15 to 0.4 of it, and some lie between.", "The hybrid's gaps of these glasses can miss those of real films by about 2 eV either way. Silica's is 9.9 eV against a measured 8.9 (Afanas'ev and Stesmans, 2000), and MgO's barriers on GaN are 2.3 eV for holes and 0.1 for electrons, against a measured 1.2 and 2.8 (Supardan and colleagues, 2019)."], "quench_ps": 13.8, "partly_crystallised": false, "density_g_cm3": 7.529, "optical_permittivity_zz": 5.18, "gap_ev": {"r2scan": 2.697, "hse06": 3.49, "dielectric_dependent_pbe0": 3.804, "dielectric_dependent_pbe0_with_vibrations": 3.447}, "cations": {"Ta": {"anions_around": 5.75, "median_bond_angstrom": 2.01}, "Zr": {"anions_around": 6.667, "median_bond_angstrom": 2.154}}, "largest_force_left_ev_angstrom": 0.054, "structure_from_learned_potential": {"lattice_angstrom": [[11.195, 0.0, 0.0], [0.0, 11.195, 0.0], [0.0, 0.0, 11.195]], "sites_fractional": [["Ta", 0.4038, 0.2586, 0.8552], ["O", 0.0259, 0.3531, 0.7138], ["Ta", 0.8978, 0.3257, 0.2506], ["O", 0.5403, 0.5584, 0.9902], ["O", 0.3906, 0.5324, 0.3371], ["O", 0.667, 0.3553, 0.9524], ["Ta", 0.7948, 0.4885, 0.4729], ["Ta", 0.1025, 0.6499, 0.5367], ["Ta", 0.0807, 0.2399, 0.8296], ["Ta", 0.731, 0.2121, 0.5164], ["Ta", 0.831, 0.7246, 0.6026], ["Ta", 0.8648, 0.033, 0.6899], ["Ta", 0.3925, 0.1643, 0.2284], ["O", 0.2512, 0.1618, 0.1383], ["O", 0.4099, 0.8582, 0.3393], ["O", 0.1931, 0.7686, 0.2731], ["O", 0.0517, 0.6263, 0.1666], ["O", 0.9827, 0.7702, 0.5315], ["Ta", 0.5722, 0.0067, 0.9389], ["O", 0.0775, 0.9814, 0.4718], ["O", 0.6398, 0.7899, 0.2131], ["N", 0.0475, 0.3209, 0.1654], ["O", 0.6784, 0.6882, 0.6933], ["O", 0.6565, 0.8435, 0.8856], ["O", 0.4388, 0.777, 0.7107], ["N", 0.8842, 0.955, 0.8668], ["Ta", 0.9495, 0.0188, 0.3723], ["O", 0.7648, 0.0259, 0.3089], ["O", 0.1041, 0.3562, 0.9451], ["Ta", 0.81, 0.7709, 0.9102], ["O", 0.2512, 0.2352, 0.7864], ["N", 0.23, 0.7653, 0.5213], ["O", 0.7529, 0.6212, 0.9546], ["N", 0.0333, 0.0844, 0.7328], ["O", 0.1465, 0.5569, 0.3997], ["Ta", 0.7223, 0.2993, 0.7942], ["O", 0.8698, 0.4545, 0.0968], ["O", 0.7652, 0.6652, 0.4613], ["N", 0.7779, 0.8901, 0.6425], ["O", 0.1152, 0.9821, 0.2413], ["Ta", 0.0499, 0.4797, 0.0679], ["O", 0.6204, 0.491, 0.456], ["O", 0.9168, 0.8587, 0.2955], ["N", 0.7019, 0.0021, 0.0735], ["Ta", 0.0797, 0.1413, 0.1536], ["N", 0.7499, 0.1542, 0.691], ["N", 0.1265, 0.5976, 0.6977], ["Ta", 0.9707, 0.5072, 0.755], ["O", 0.5671, 0.8743, 0.5275], ["N", 0.6493, 0.2656, 0.3494], ["Zr", 0.0422, 0.8059, 0.1603], ["N", 0.389, 0.6774, 0.1504], ["O", 0.4679, 0.9183, 0.0578], ["N", 0.9107, 0.549, 0.5912], ["O", 0.8634, 0.0845, 0.5107], ["N", 0.8042, 0.2234, 0.135], ["N", 0.1743, 0.8678, 0.7743], ["Ta", 0.4745, 0.8148, 0.1906], ["N", 0.8644, 0.7903, 0.0727], ["O", 0.8559, 0.3127, 0.4384], ["O", 0.8155, 0.4418, 0.7964], ["N", 0.9777, 0.1684, 0.3036], ["Ta", 0.7776, 0.8882, 0.1822], ["N", 0.2332, 0.4989, 0.1226], ["Ta", 0.3768, 0.5523, 0.0198], ["Ta", 0.6013, 0.838, 0.6921], ["Zr", 0.2237, 0.9144, 0.3894], ["N", 0.3402, 0.9832, 0.5586], ["Ta", 0.2967, 0.8506, 0.6538], ["O", 0.3817, 0.3798, 0.9618], ["N", 0.0232, 0.5677, 0.9191], ["Ta", 0.6674, 0.1525, 0.2248], ["O", 0.4004, 0.304, 0.3093], ["Ta", 0.0584, 0.9739, 0.867], ["O", 0.5475, 0.9854, 0.7714], ["Ta", 0.6967, 0.487, 0.0451], ["O", 0.6811, 0.1374, 0.9066], ["O", 0.9301, 0.0167, 0.1212], ["Ta", 0.4796, 0.9999, 0.4574], ["N", 0.0615, 0.1166, 0.9735], ["O", 0.906, 0.711, 0.7776], ["O", 0.5289, 0.1933, 0.1263], ["O", 0.8783, 0.2322, 0.8774], ["O", 0.0943, 0.8339, 0.9895], ["O", 0.7192, 0.3564, 0.6081], ["Zr", 0.1434, 0.6959, 0.8562], ["O", 0.3225, 0.0697, 0.3529], ["O", 0.5263, 0.0464, 0.2865], ["O", 0.5399, 0.2938, 0.7667], ["Ta", 0.2517, 0.5966, 0.2631], ["Ta", 0.5339, 0.4257, 0.33], ["Ta", 0.8395, 0.1089, 0.9994], ["O", 0.3058, 0.6397, 0.9009], ["O", 0.8693, 0.4888, 0.3228], ["O", 0.4323, 0.1145, 0.9292], ["N", 0.6159, 0.4725, 0.1963], ["O", 0.5771, 0.1221, 0.5172]]}, "structure_after_r2scan": {"lattice_angstrom": [[10.964, 0.051, 0.127], [0.051, 11.382, -0.189], [0.127, -0.189, 11.238]], "sites_fractional": [["Ta", 0.4031, 0.2572, 0.8528], ["O", 0.0316, 0.3445, 0.7116], ["Ta", 0.893, 0.3255, 0.2538], ["O", 0.5426, 0.5608, 0.9948], ["O", 0.3878, 0.538, 0.3277], ["O", 0.6651, 0.3536, 0.9561], ["Ta", 0.7869, 0.484, 0.4819], ["Ta", 0.1134, 0.6467, 0.534], ["Ta", 0.08, 0.2333, 0.8274], ["Ta", 0.7301, 0.2143, 0.5182], ["Ta", 0.8367, 0.721, 0.6085], ["Ta", 0.8774, 0.0321, 0.6733], ["Ta", 0.3901, 0.1619, 0.241], ["O", 0.2525, 0.1564, 0.1441], ["O", 0.4106, 0.8636, 0.3401], ["O", 0.1856, 0.7749, 0.2768], ["O", 0.0594, 0.6313, 0.1599], ["O", 0.9885, 0.7604, 0.5308], ["Ta", 0.5683, 0.0146, 0.9477], ["O", 0.0587, 0.9733, 0.4725], ["O", 0.6357, 0.7893, 0.2004], ["N", 0.0477, 0.3215, 0.1641], ["O", 0.6966, 0.7047, 0.7294], ["O", 0.6493, 0.8549, 0.8911], ["O", 0.451, 0.7732, 0.7056], ["N", 0.8847, 0.9562, 0.8613], ["Ta", 0.9477, 0.0191, 0.3551], ["O", 0.7638, 0.0242, 0.3042], ["O", 0.1069, 0.3502, 0.9436], ["Ta", 0.8023, 0.764, 0.9], ["O", 0.2528, 0.2278, 0.7801], ["N", 0.2402, 0.7599, 0.5157], ["O", 0.756, 0.6218, 0.9586], ["N", 0.0429, 0.0781, 0.7314], ["O", 0.1435, 0.5556, 0.3917], ["Ta", 0.7247, 0.2966, 0.7965], ["O", 0.8716, 0.4576, 0.0984], ["O", 0.7529, 0.6602, 0.4802], ["N", 0.7849, 0.8893, 0.6391], ["O", 0.1107, 0.9862, 0.2474], ["Ta", 0.0521, 0.4767, 0.0633], ["O", 0.6091, 0.4872, 0.4609], ["O", 0.9114, 0.8552, 0.286], ["N", 0.7019, 0.0071, 0.0741], ["Ta", 0.0784, 0.1459, 0.1511], ["N", 0.7634, 0.1552, 0.69], ["N", 0.1307, 0.5881, 0.6909], ["Ta", 0.9769, 0.497, 0.7512], ["O", 0.5705, 0.8868, 0.5332], ["N", 0.6569, 0.2638, 0.3518], ["Zr", 0.0449, 0.8087, 0.1544], ["N", 0.3776, 0.6841, 0.1441], ["O", 0.4599, 0.9277, 0.0646], ["N", 0.9042, 0.545, 0.5986], ["O", 0.8584, 0.0856, 0.5008], ["N", 0.8066, 0.2244, 0.1321], ["N", 0.1742, 0.8591, 0.7657], ["Ta", 0.4676, 0.8188, 0.187], ["N", 0.8662, 0.7968, 0.0584], ["O", 0.8576, 0.3156, 0.4456], ["O", 0.8187, 0.4372, 0.8015], ["N", 0.976, 0.1739, 0.3027], ["Ta", 0.7752, 0.8872, 0.1733], ["N", 0.2356, 0.4968, 0.1184], ["Ta", 0.3745, 0.5542, 0.0122], ["Ta", 0.6058, 0.8506, 0.7014], ["Zr", 0.2179, 0.9176, 0.3975], ["N", 0.3315, 0.9808, 0.5619], ["Ta", 0.3044, 0.8438, 0.6499], ["O", 0.3804, 0.387, 0.9506], ["N", 0.0284, 0.5594, 0.9152], ["Ta", 0.6697, 0.1517, 0.2252], ["O", 0.3997, 0.3029, 0.3218], ["Ta", 0.0582, 0.9696, 0.8649], ["O", 0.5414, 0.9913, 0.7766], ["Ta", 0.6973, 0.4868, 0.0461], ["O", 0.6831, 0.1369, 0.9074], ["O", 0.9316, 0.0176, 0.1249], ["Ta", 0.4786, 0.0031, 0.4633], ["N", 0.0575, 0.1153, 0.9721], ["O", 0.925, 0.7145, 0.7816], ["O", 0.5269, 0.187, 0.1324], ["O", 0.8825, 0.2321, 0.8781], ["O", 0.1033, 0.838, 0.9856], ["O", 0.7139, 0.356, 0.6145], ["Zr", 0.1395, 0.6928, 0.8499], ["O", 0.3164, 0.0719, 0.3639], ["O", 0.5261, 0.0499, 0.2942], ["O", 0.5438, 0.2845, 0.7645], ["Ta", 0.2444, 0.6035, 0.2543], ["Ta", 0.5247, 0.4304, 0.3304], ["Ta", 0.8421, 0.1089, 0.9964], ["O", 0.3053, 0.6377, 0.8935], ["O", 0.8603, 0.486, 0.3296], ["O", 0.4282, 0.1228, 0.9362], ["N", 0.6164, 0.4669, 0.1974], ["O", 0.5711, 0.1305, 0.5221]]}, "run_times": ["r²SCAN and HSE06 on the channel's crystal in our DFT code (4 atoms): 11 s on 16 vCPUs (Intel Xeon).", "melt, quench and vibrations of the glass with PET-MAD, 6 runs (97 atoms): 1,882 to 1,998 s each on 4 vCPUs (AMD EPYC).", "r²SCAN relaxation of the glass in our DFT code, 6 runs (97 atoms): 167 to 480 s each on 16 vCPUs (AMD EPYC).", "levels of the glass in our DFT code, once with HSE06 and twice with dielectric-dependent PBE0, 6 runs (97 atoms): 187 to 452 s each on 16 vCPUs (AMD EPYC, Intel Xeon).", "melt and quench of the insulator on the channel with PET-MAD, 10 runs (276 atoms): 668 to 2,057 s each on 16 vCPUs (AMD EPYC, Intel Xeon).", "r²SCAN relaxation of the stack in our DFT code, 10 runs (366 atoms): 450 to 1,135 s each on 16 vCPUs (AMD EPYC, Intel Xeon)."]}